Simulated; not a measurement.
{"formula": "KNb4O5F", "space_group": "P4/mmm", "property": "optical response and colour of a metal", "method": {"name": "r²SCAN", "program": "dft", "known_error": "In our tests on 21 metals, its reflectance near 633 nm missed the measured one by 4 percentage points in the median, but by 19 to 28 in copper, TiN and AuAl₂, and in an earlier test by 38 in VN."}, "notes": ["The spectrum is that of independent particles, without local fields or spin–orbit coupling. The free electrons' damping isn't calculated, but taken as 0.1 eV. The transitions between bands are smeared by 0.1 eV, and their lifetimes, which would smooth peaks and dips, are left out.", "A reflectance is a flat surface's at normal incidence, and the colour is that of its mirror reflection in daylight. They and ε are means over polarisations. The film is free-standing and has that mean ε, and the sunlight is AM1.5G. The sphere is far smaller than the wavelength, and a value for a range is a mean over photon energy. The dip is the lowest clear local minimum from 390 to 750 nm, and its place is only rough.", "Correlation, which makes the electrons of a narrow d band heavier, is left out, so the real plasma energies are probably lower.", "The lowest plasmon is taken as the first energy at which ε₁ rises through zero with an ε₂ under 2, or under 5 if that zero is sharp. The strongest peak of energy loss can lie far higher."], "structure": {"cell": {"a": 4.162, "c": 8.38}, "sites": [["K", "1a", 0, 0, 0], ["Nb", "2e", 0, 0.5, 0.5], ["Nb", "2h", 0.5, 0.5, 0.2619], ["O", "1b", 0, 0, 0.5], ["O", "4i", 0, 0.5, 0.2493], ["F", "1c", 0.5, 0.5, 0]], "relaxed_in": "r²SCAN", "starting_structure": "a measured one from the Crystallography Open Database"}, "values": {"unscreened_plasma_energy_of_free_electrons_eV": 2.58, "least_unscreened_plasma_energy_over_polarisations_eV": 0.91, "polarisation_of_plasmon_and_onset": "across c", "lowest_plasmon_eV": 2.66, "interband_onset_eV": null, "width_of_clear_window_above_plasmon_eV": 0.0, "reflectance_percent": {"450 nm": 23, "550 nm": 46, "633 nm": 41, "650 nm": 41}, "permittivity_at_633_nm": {"ε1": 9.7, "ε2": 12}, "dip_in_reflectance": {"wavelength_nm": 450, "reflectance_percent": 23}, "interband_ε2": {"0.5 eV": 5.1, "0.75 eV": 3.5, "1 eV": 2.7, "1.25 eV": 3.3, "1.5 eV": 7.8, "2 eV": 13, "3 eV": 7.2, "5 eV": 4.1}, "colour_CIELAB": {"L*": 72, "a*": -11, "b*": 20, "C*": 23}, "sunlight_absorbed_by_an_opaque_piece_percent": 62, "daylight_through_a_10_nm_film_percent": 34, "width_of_hyperbolic_range_eV": 0.36, "absorption_of_a_small_sphere_in_water_um2_per_um3": {"400 to 700 nm": 15, "700 to 1350 nm": 3.5}, "mean_interband_ε2_from_800_to_2500_nm": 4.1}, "ground_state": {"method": "r²SCAN", "program": "dft", "energy_above_hull_meV_per_atom": 0, "magnetic_order": "none"}, "notes_on_the_results": {"notes": ["The free electrons' plasma energy is 2.58 eV (3.1 across c and 0.9 along c). The plasmon is given for light polarised across c, where the crystal conducts best. That polarisation's ε₁ first rises through zero at 0.86 eV, but with an ε₂ of 5.6 that is too damped to count as a plasmon. The lowest zero that is sharp, or has little loss, is the plasmon at 2.66 eV. By axis, the lowest plasmons are: 2.66 eV (a zero at 0.86 eV is too damped) across c and 4.94 eV (a zero at 0.25 eV is too damped) along c.", "Up to 8 eV, the mean ε₂ of the transitions between bands has local peaks of 15 at 2.2 eV, 13 at 3.2 eV, 7.6 at 4.5 eV and 7.1 at 5.7 eV. For light polarised across c, the ε₂ of the transitions between bands is already over 1 at 0.3 eV, the lowest energy that is looked at, so no onset is given. It is over 1 at the plasmon, so no clear window, in which it would stay under 1, opens there.", "At 633 nm, depending on the polarisation, it reflects 42% across c and 38% along c, a contrast of 4 points.", "Between 0.5 and 5 eV, a small sphere of it in water absorbs with its most prominent peak at 3.64 eV, where its cross-section for each volume is 56 μm² per μm³ and ε is −1.4 + 4.2i for the polarisation that absorbs most. The sphere's plasmon needs ε₁ near −3.5 and a small ε₂.", "From 0.31 eV to 0.67 eV the crystal is hyperbolic: ε₁ is negative for one polarisation and positive for another, and in both larger in size than ε₂. The loss matters least at 0.34 eV, where ε is −60 + 31i across c and 4.5 + 2.3i along c. Its lower end is set by the positive ε₁, and just beyond it ε is 2.8 + 3.1i along c. Its upper end is set by the negative ε₁, and just beyond it ε is −7.8 + 8.0i across c."]}, "run_times": {"this_property": ["r²SCAN single point with independent-particle optics (11 atoms, 432 k-points, 66 empty bands): 25 min on 4 vCPUs (AMD EPYC)."]}}